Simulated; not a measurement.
{"formula": "C20H12F6O4", "space_group": "P-1", "property": "electric field gradients and quadrupole couplings", "method": {"name": "r²SCAN+rVV10", "program": "dft", "known_error": "In our tests on 74 crystals, 83 quadrupole couplings of various elements lay typically 10% from the measured ones, and within 25% four times in five, though small ones can be far off."}, "notes": ["The gradients are for atoms at rest. Vzz is the tensor's principal value of largest size. A coupling is the size of eQVzz/h, for the isotope's tabulated quadrupole moment Q (Stone, IAEA, INDC(NDS)-0833, 2021). A site's number counts its element's sites in the structure's order.", "Our tests had no ²H. Where water or a CH₃, NH₃ or NH₄ group turns, a measured coupling is an average, and can be far smaller.", "The remaining notes are on the crystal's structure and ground state.", "In a crystal of molecules, the gap in r²SCAN+rVV10 was typically 35 to 45% narrower than by G₀W₀ in our tests."], "caution": "Some of these results are doubtful; see the notes after them.", "structure": {"cell": {"a": 3.726, "b": 9.757, "c": 12.013, "alpha": 105.47, "beta": 99.32, "gamma": 96.27}, "sites": [["C", "2i", 0.0261, 0.3034, 0.4365], ["C", "2i", 0.0456, 0.6783, 0.6752], ["C", "2i", 0.0487, 0.2438, 0.9113], ["C", "2i", 0.1379, 0.8224, 0.5475], ["C", "2i", 0.2068, 0.3601, 0.8691], ["C", "2i", 0.2761, 0.782, 0.7678], ["C", "2i", 0.3255, 0.9818, 0.1453], ["C", "2i", 0.3664, 0.9295, 0.6388], ["C", "2i", 0.4364, 0.481, 0.937], ["C", "2i", 0.4356, 0.9083, 0.7497], ["H", "2i", 0.1084, 0.0304, 0.1047], ["H", "2i", 0.1309, 0.3441, 0.775], ["H", "2i", 0.325, 0.7642, 0.8538], ["H", "2i", 0.4842, 0.9412, 0.0777], ["H", "2i", 0.4859, 0.0267, 0.6228], ["H", "2i", 0.4643, 0.4436, 0.1073], ["O", "2i", 0.0958, 0.237, 0.0123], ["O", "2i", 0.1638, 0.8627, 0.179], ["F", "2i", 0.0628, 0.8388, 0.4389], ["F", "2i", 0.1166, 0.4418, 0.3079], ["F", "2i", 0.2526, 0.4019, 0.5262]], "relaxed_in": "r²SCAN+rVV10", "starting_structure": "a measured one from the Crystallography Open Database"}, "values": {"sites": {"C1": {"Vzz_1e21_V_per_m2": 4.21, "asymmetry": 0.5}, "C2": {"Vzz_1e21_V_per_m2": 3.97, "asymmetry": 0.9}, "C3": {"Vzz_1e21_V_per_m2": -3.48, "asymmetry": 0.8}, "C4": {"Vzz_1e21_V_per_m2": 4.22, "asymmetry": 0.81}, "C5": {"Vzz_1e21_V_per_m2": 2.61, "asymmetry": 0.74}, "C6": {"Vzz_1e21_V_per_m2": 1.82, "asymmetry": 0.34}, "C7": {"Vzz_1e21_V_per_m2": 4.47, "asymmetry": 0.16}, "C8": {"Vzz_1e21_V_per_m2": 1.87, "asymmetry": 0.41}, "C9": {"Vzz_1e21_V_per_m2": 4.1, "asymmetry": 0.3}, "C10": {"Vzz_1e21_V_per_m2": 2.19, "asymmetry": 0.48}, "H1": {"Vzz_1e21_V_per_m2": 2.63, "asymmetry": 0.09, "isotope": "2H", "quadrupole_coupling_size_MHz": 0.182, "highest_NQR_line_MHz": 0.14}, "H2": {"Vzz_1e21_V_per_m2": 2.81, "asymmetry": 0.07, "isotope": "2H", "quadrupole_coupling_size_MHz": 0.194, "highest_NQR_line_MHz": 0.149}, "H3": {"Vzz_1e21_V_per_m2": 2.83, "asymmetry": 0.1, "isotope": "2H", "quadrupole_coupling_size_MHz": 0.196, "highest_NQR_line_MHz": 0.152}, "H4": {"Vzz_1e21_V_per_m2": 2.63, "asymmetry": 0.09, "isotope": "2H", "quadrupole_coupling_size_MHz": 0.182, "highest_NQR_line_MHz": 0.14}, "H5": {"Vzz_1e21_V_per_m2": 2.89, "asymmetry": 0.08, "isotope": "2H", "quadrupole_coupling_size_MHz": 0.2, "highest_NQR_line_MHz": 0.154}, "H6": {"Vzz_1e21_V_per_m2": 2.77, "asymmetry": 0.03, "isotope": "2H", "quadrupole_coupling_size_MHz": 0.191, "highest_NQR_line_MHz": 0.145}, "O1": {"Vzz_1e21_V_per_m2": -14.9, "asymmetry": 0.04, "Vzz_axis": "at 90° to its shortest bond (to C)", "isotope": "17O", "quadrupole_coupling_size_MHz": 9.25, "highest_NQR_line_MHz": 2.77}, "O2": {"Vzz_1e21_V_per_m2": 15.3, "asymmetry": 0.37, "Vzz_axis": "at 35° to its shortest bond (to C)", "isotope": "17O", "quadrupole_coupling_size_MHz": 9.46, "highest_NQR_line_MHz": 2.77}, "F1": {"Vzz_1e21_V_per_m2": 27.9, "asymmetry": 0.15}, "F2": {"Vzz_1e21_V_per_m2": 28.3, "asymmetry": 0.16}, "F3": {"Vzz_1e21_V_per_m2": 28.8, "asymmetry": 0.14}}}, "ground_state": {"method": "r²SCAN+rVV10", "program": "dft", "energy_above_hull_meV_per_atom": 333, "magnetic_order": "none"}, "notes_on_the_results": {"notes": ["By Löwdin's projections, O1's p orbital along the axis of Vzz holds 1.81 electrons, and the two across it 1.48 each on average; O2's p orbital along the axis of Vzz holds 1.27 electrons, and the two across it 1.70 each on average. These counts move charge from anions to cations, so they compare only between sites with like neighbours, and to about 0.03 electron. In our tests such counts followed large changes of a gradient, but not always those of about 10%.", "Where the asymmetry is near 1, Vzz's sign and axis say little.", "The remaining notes are on the crystal's structure and ground state.", "Its volume ends 7% smaller than in the measured structure from which it began. The calculation leaves out thermal and zero-point expansion."]}, "run_times": {"this_property": ["r²SCAN+rVV10 single point with electric field gradients (42 atoms, 108 k-points): 20 s on 16 vCPUs (AMD EPYC).", "r²SCAN+rVV10 single point (42 atoms, 108 k-points): 32 s on 16 vCPUs (AMD EPYC).", "Together these used 14 vCPU-minutes."]}}